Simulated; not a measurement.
{"series": "Ions by the loss of NH2 from Ti(NH2)2(NMe2)ₙ, in the gas", "what_changes": "the number of NMe2 ligands, n", "about": "These values are gathered from the members' own records, and the series may have further members that aren't given here. A pair of members is compared in the methods that have both. The methods disagree on it if two put it in opposite orders, each by more than any stated margin, and it's otherwise too close to tell if one is within that margin. Signs are counted likewise. A percentage is null where the mean size is within the margin. Agreement between methods doesn't show that they're right.", "quantities": [{"quantity": "the threshold at 0 K of dissociative attachment, with the electron on what is lost, in eV", "methods_and_checks": ["A threshold is the least energy that an electron has to bring for the parts at rest, with no barrier or resonance calculated, and a negative one means that the step gives out energy. Single points in PySCF, in a triple-zeta basis with diffuse functions (quadruple zeta for CCSD(T)), on ωB97X-D3(BJ) structures, with a shared spin–orbit shift and, unless the value is vertical, zero-point energy. A member may never have been made. Each ion has the lowest form that any start reached. Other isomers weren't searched for, and may lie lower. Thresholds of attachment aren't checked against measurements."], "members": [{"member": "e⁻ + Ti(NH2)2 → Ti(NH2) + NH2⁻", "ωB97M-V": 3.36, "PBE0-D3(BJ)": 3.39, "r²SCAN-D4": 3.43, "B2GP-PLYP-D3(BJ)": 3.42, "CCSD(T)": 3.48}, {"member": "e⁻ + Ti(NH2)2(NMe2) → Ti(NH2)(NMe2) + NH2⁻", "note": "Ti(NH2)(NMe2) keeps 1 imaginary mode, of up to 124i cm⁻¹, which pushing the atoms that way didn't remove.", "ωB97M-V": 3.43, "PBE0-D3(BJ)": 3.44, "r²SCAN-D4": 3.45, "B2GP-PLYP-D3(BJ)": 3.47, "CCSD(T)": 3.54}, {"member": "e⁻ + Ti(NH2)2(NMe2)2 → Ti(NH2)(NMe2)2 + NH2⁻", "ωB97M-V": 2.99, "PBE0-D3(BJ)": 3.1, "r²SCAN-D4": 3.22, "B2GP-PLYP-D3(BJ)": 3.26}], "agreement": {"margin": 0.05, "all methods": {"on_each_member's_sign": {"agree": 3, "disagree": 0}, "on_each_pair's_order": {"agree": 2, "disagree": 0, "too_close_to_tell": 1}}, "PBE0-D3(BJ) against ωB97M-V": {"on_each_member's_sign": {"agree": 3, "disagree": 0}, "on_each_pair's_order": {"agree": 2, "disagree": 0, "too_close_to_tell": 1}, "mean_difference": 0.05, "mean_absolute_difference_as_percent_of_the_mean_size": 1.5, "mean_absolute_difference_in_changes_between_members_as_percent_of_their_mean_size": 22.7}, "r²SCAN-D4 against ωB97M-V": {"on_each_member's_sign": {"agree": 3, "disagree": 0}, "on_each_pair's_order": {"agree": 2, "disagree": 0, "too_close_to_tell": 1}, "mean_difference": 0.107, "mean_absolute_difference_as_percent_of_the_mean_size": 3.3, "mean_absolute_difference_in_changes_between_members_as_percent_of_their_mean_size": 47.7}, "B2GP-PLYP-D3(BJ) against ωB97M-V": {"on_each_member's_sign": {"agree": 3, "disagree": 0}, "on_each_pair's_order": {"agree": 2, "disagree": 0, "too_close_to_tell": 1}, "mean_difference": 0.123, "mean_absolute_difference_as_percent_of_the_mean_size": 3.8, "mean_absolute_difference_in_changes_between_members_as_percent_of_their_mean_size": 52.3}, "CCSD(T) against ωB97M-V": {"on_each_member's_sign": {"agree": 2, "disagree": 0}, "on_each_pair's_order": {"agree": 1, "disagree": 0}, "mean_difference": 0.115, "mean_absolute_difference_as_percent_of_the_mean_size": 3.4, "mean_absolute_difference_in_changes_between_members_as_percent_of_their_mean_size": 14.3}}}, {"quantity": "the threshold at 0 K of dissociative ionisation, in eV", "methods_and_checks": ["A threshold is the least energy that an electron has to bring for the parts at rest, with no barrier or resonance calculated, and a negative one means that the step gives out energy. Single points in PySCF, in a triple-zeta basis with diffuse functions (quadruple zeta for CCSD(T)), on ωB97X-D3(BJ) structures, with a shared spin–orbit shift and, unless the value is vertical, zero-point energy. A member may never have been made. Each ion has the lowest form that any start reached. Other isomers weren't searched for, and may lie lower. The check that follows covers only the members that are marked as within it. On 16 measured thresholds of dissociative ionisation (of halomethanes, three hydrides and three carbonyls), ωB97M-V is off by a mean of 0.25 eV (2.1%), which passes the limit of 3% that was set beforehand, as do its trends."], "members": [{"member": "e⁻ + Ti(NH2)2 → Ti(NH2)⁺ + NH2 + 2 e⁻", "ωB97M-V": 10.19, "PBE0-D3(BJ)": 10.23, "r²SCAN-D4": 10.36, "B2GP-PLYP-D3(BJ)": 10.28, "CCSD(T)": 10.49}, {"member": "e⁻ + Ti(NH2)2(NMe2) → Ti(NH2)(NMe2)⁺ + NH2 + 2 e⁻", "ωB97M-V": 10.09, "PBE0-D3(BJ)": 9.99, "r²SCAN-D4": 10.03, "B2GP-PLYP-D3(BJ)": 10.08, "CCSD(T)": 10.3}, {"member": "e⁻ + Ti(NH2)2(NMe2)2 → Ti(NH2)(NMe2)2⁺ + NH2 + 2 e⁻", "ωB97M-V": 9.6, "PBE0-D3(BJ)": 9.45, "r²SCAN-D4": 9.4, "B2GP-PLYP-D3(BJ)": 9.48}], "agreement": {"margin": 0.05, "all methods": {"on_each_member's_sign": {"agree": 3, "disagree": 0}, "on_each_pair's_order": {"agree": 3, "disagree": 0}}, "PBE0-D3(BJ) against ωB97M-V": {"on_each_member's_sign": {"agree": 3, "disagree": 0}, "on_each_pair's_order": {"agree": 3, "disagree": 0}, "mean_difference": -0.07, "mean_absolute_difference_as_percent_of_the_mean_size": 1.0, "mean_absolute_difference_in_changes_between_members_as_percent_of_their_mean_size": 32.2}, "r²SCAN-D4 against ωB97M-V": {"on_each_member's_sign": {"agree": 3, "disagree": 0}, "on_each_pair's_order": {"agree": 3, "disagree": 0}, "mean_difference": -0.03, "mean_absolute_difference_as_percent_of_the_mean_size": 1.4, "mean_absolute_difference_in_changes_between_members_as_percent_of_their_mean_size": 62.7}, "B2GP-PLYP-D3(BJ) against ωB97M-V": {"on_each_member's_sign": {"agree": 3, "disagree": 0}, "on_each_pair's_order": {"agree": 3, "disagree": 0}, "mean_difference": -0.0133, "mean_absolute_difference_as_percent_of_the_mean_size": 0.7, "mean_absolute_difference_in_changes_between_members_as_percent_of_their_mean_size": 35.6}, "CCSD(T) against ωB97M-V": {"on_each_member's_sign": {"agree": 2, "disagree": 0}, "on_each_pair's_order": {"agree": 1, "disagree": 0}, "mean_difference": 0.255, "mean_absolute_difference_as_percent_of_the_mean_size": 2.5, "mean_absolute_difference_in_changes_between_members_as_percent_of_their_mean_size": 90.0}}}, {"quantity": "the threshold at 0 K of dissociative attachment, with the electron on what remains, in eV", "methods_and_checks": ["A threshold is the least energy that an electron has to bring for the parts at rest, with no barrier or resonance calculated, and a negative one means that the step gives out energy. Single points in PySCF, in a triple-zeta basis with diffuse functions (quadruple zeta for CCSD(T)), on ωB97X-D3(BJ) structures, with a shared spin–orbit shift and, unless the value is vertical, zero-point energy. A member may never have been made. Each ion has the lowest form that any start reached. Other isomers weren't searched for, and may lie lower. Thresholds of attachment aren't checked against measurements."], "members": [{"member": "e⁻ + Ti(NH2)2 → Ti(NH2)⁻ + NH2", "ωB97M-V": 3.31, "PBE0-D3(BJ)": 3.37, "r²SCAN-D4": 3.49, "B2GP-PLYP-D3(BJ)": 3.39, "CCSD(T)": 3.35}, {"member": "e⁻ + Ti(NH2)2(NMe2) → Ti(NH2)(NMe2)⁻ + NH2", "note": "In the reference determinant of CCSD(T), Ti(NH2)(NMe2)⁻ is a mixture of spins (⟨S²⟩ is 1.21, against 0.75 for a pure doublet), which makes CCSD(T) and B2GP-PLYP-D3(BJ) less sure.", "ωB97M-V": 3.71, "PBE0-D3(BJ)": 3.71, "r²SCAN-D4": 3.77, "B2GP-PLYP-D3(BJ)": 3.89, "CCSD(T)": 3.79}, {"member": "e⁻ + Ti(NH2)2(NMe2)2 → Ti(NH2)(NMe2)2⁻ + NH2", "note": "The singlet of Ti(NH2)(NMe2)2⁻ lies too close to its triplet to be sure of its spin.", "ωB97M-V": 3.69, "PBE0-D3(BJ)": 3.63, "r²SCAN-D4": 3.8, "B2GP-PLYP-D3(BJ)": 3.99}], "agreement": {"margin": 0.05, "all methods": {"on_each_member's_sign": {"agree": 3, "disagree": 0}, "on_each_pair's_order": {"agree": 2, "disagree": 1}}, "PBE0-D3(BJ) against ωB97M-V": {"on_each_member's_sign": {"agree": 3, "disagree": 0}, "on_each_pair's_order": {"agree": 2, "disagree": 0, "too_close_to_tell": 1}, "mean_difference": 0.0, "mean_absolute_difference_as_percent_of_the_mean_size": 1.1, "mean_absolute_difference_in_changes_between_members_as_percent_of_their_mean_size": 30.0}, "r²SCAN-D4 against ωB97M-V": {"on_each_member's_sign": {"agree": 3, "disagree": 0}, "on_each_pair's_order": {"agree": 2, "disagree": 0, "too_close_to_tell": 1}, "mean_difference": 0.117, "mean_absolute_difference_as_percent_of_the_mean_size": 3.3, "mean_absolute_difference_in_changes_between_members_as_percent_of_their_mean_size": 30.0}, "B2GP-PLYP-D3(BJ) against ωB97M-V": {"on_each_member's_sign": {"agree": 3, "disagree": 0}, "on_each_pair's_order": {"agree": 2, "disagree": 0, "too_close_to_tell": 1}, "mean_difference": 0.187, "mean_absolute_difference_as_percent_of_the_mean_size": 5.2, "mean_absolute_difference_in_changes_between_members_as_percent_of_their_mean_size": 55.0}, "CCSD(T) against ωB97M-V": {"on_each_member's_sign": {"agree": 2, "disagree": 0}, "on_each_pair's_order": {"agree": 1, "disagree": 0}, "mean_difference": 0.06, "mean_absolute_difference_as_percent_of_the_mean_size": 1.7, "mean_absolute_difference_in_changes_between_members_as_percent_of_their_mean_size": 10.0}}}]}